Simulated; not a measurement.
{"formula": "Ta2O5", "space_group": "Cm", "property": "electric field gradients and quadrupole couplings", "method": {"name": "r²SCAN", "program": "dft", "known_error": "In our tests on 74 crystals, 83 quadrupole couplings of various elements lay typically 10% from the measured ones, and within 25% four times in five, though small ones can be far off."}, "notes": ["The gradients are for atoms at rest. Vzz is the tensor's principal value of largest size. A coupling is the size of eQVzz/h, for the isotope's tabulated quadrupole moment Q (Stone, IAEA, INDC(NDS)-0833, 2021). A site's number counts its element's sites in the structure's order.", "Spin–orbit coupling is left out, which can move the gradients at and beside Ta. In our tests it moved some heavy elements' by next to nothing, and Bi's in Bi₂Se₃ by over half.", "The remaining notes are on the crystal's structure and ground state.", "In a wide-gap oxide of Ti, V, Nb, Ta, Mo or W, the gap in r²SCAN is typically 0 to 15% below the measured edge of absorption, by our tests."], "caution": "Some of these results are doubtful; see the notes after them.", "values": {"sites": {"Ta1": {"Vzz_1e21_V_per_m2": -44.8, "asymmetry": 0.74, "isotope": "181Ta", "quadrupole_coupling_size_MHz": 3433, "highest_NQR_line_MHz": 693}, "Ta2": {"Vzz_1e21_V_per_m2": -37.8, "asymmetry": 0.24, "isotope": "181Ta", "quadrupole_coupling_size_MHz": 2900, "highest_NQR_line_MHz": 618}, "Ta3": {"Vzz_1e21_V_per_m2": 41.8, "asymmetry": 0.69, "isotope": "181Ta", "quadrupole_coupling_size_MHz": 3201, "highest_NQR_line_MHz": 651}, "Ta4": {"Vzz_1e21_V_per_m2": -18.6, "asymmetry": 0.51, "isotope": "181Ta", "quadrupole_coupling_size_MHz": 1423, "highest_NQR_line_MHz": 297}, "Ta5": {"Vzz_1e21_V_per_m2": 14.6, "asymmetry": 0.74, "isotope": "181Ta", "quadrupole_coupling_size_MHz": 1117, "highest_NQR_line_MHz": 225}, "O1": {"Vzz_1e21_V_per_m2": 1.43, "asymmetry": 0.08, "Vzz_axis": "at 22° to its shortest bond (to Ta)", "isotope": "17O", "quadrupole_coupling_size_MHz": 0.884, "highest_NQR_line_MHz": 0.265}, "O2": {"Vzz_1e21_V_per_m2": -5.38, "asymmetry": 0.19, "Vzz_axis": "at 87° to its shortest bond (to Ta)", "isotope": "17O", "quadrupole_coupling_size_MHz": 3.33, "highest_NQR_line_MHz": 0.993}, "O3": {"Vzz_1e21_V_per_m2": 3.22, "asymmetry": 0.04, "Vzz_axis": "towards a neighbouring Ta", "isotope": "17O", "quadrupole_coupling_size_MHz": 1.99, "highest_NQR_line_MHz": 0.598}, "O4": {"Vzz_1e21_V_per_m2": 3.39, "asymmetry": 0.3, "Vzz_axis": "along c", "isotope": "17O", "quadrupole_coupling_size_MHz": 2.1, "highest_NQR_line_MHz": 0.618}, "O5": {"Vzz_1e21_V_per_m2": -1.81, "asymmetry": 0.76, "Vzz_axis": "at 66° to its shortest bond (to Ta)", "isotope": "17O", "quadrupole_coupling_size_MHz": 1.12, "highest_NQR_line_MHz": 0.309}, "O6": {"Vzz_1e21_V_per_m2": 1.93, "asymmetry": 0.3, "Vzz_axis": "towards a neighbouring Ta", "isotope": "17O", "quadrupole_coupling_size_MHz": 1.19, "highest_NQR_line_MHz": 0.352}, "O7": {"Vzz_1e21_V_per_m2": -0.63, "asymmetry": 0.22, "Vzz_axis": "at 89° to its shortest bond (to Ta)", "isotope": "17O", "quadrupole_coupling_size_MHz": 0.389, "highest_NQR_line_MHz": 0.115}, "O8": {"Vzz_1e21_V_per_m2": -3.87, "asymmetry": 0.87, "Vzz_axis": "at 85° to its shortest bond (to Ta)", "isotope": "17O", "quadrupole_coupling_size_MHz": 2.39, "highest_NQR_line_MHz": 0.647}, "O9": {"Vzz_1e21_V_per_m2": -3.11, "asymmetry": 0.42, "Vzz_axis": "at 78° to its shortest bond (to Ta)", "isotope": "17O", "quadrupole_coupling_size_MHz": 1.92, "highest_NQR_line_MHz": 0.559}, "O10": {"Vzz_1e21_V_per_m2": 3.09, "asymmetry": 0.83, "Vzz_axis": "at 21° to its shortest bond (to Ta)", "isotope": "17O", "quadrupole_coupling_size_MHz": 1.91, "highest_NQR_line_MHz": 0.521}, "O11": {"Vzz_1e21_V_per_m2": -4.17, "asymmetry": 0.28, "Vzz_axis": "at 78° to its shortest bond (to Ta)", "isotope": "17O", "quadrupole_coupling_size_MHz": 2.58, "highest_NQR_line_MHz": 0.764}}}, "structure": {"cell": {"a": 12.646, "b": 6.989, "c": 7.149, "beta": 121.84}, "sites": [["Ta", "2a", 0, 0, 0], ["Ta", "2a", 0.0483, 0, 0.5536], ["Ta", "2a", 0.4796, 0, 0.4523], ["Ta", "2a", 0.5438, 0, 0.0457], ["Ta", "4b", 0.2739, 0.2641, 0.0405], ["O", "2a", 0.0739, 0, 0.3191], ["O", "2a", 0.3158, 0, 0.161], ["O", "2a", 0.5091, 0, 0.7393], ["O", "2a", 0.5946, 0, 0.3662], ["O", "2a", 0.7285, 0, 0.1449], ["O", "2a", 0.8262, 0, 0.9457], ["O", "2a", 0.9562, 0, 0.7042], ["O", "4b", 0.1249, 0.208, 0.0603], ["O", "4b", 0.165, 0.1949, 0.737], ["O", "4b", 0.4238, 0.2005, 0.9943], ["O", "4b", 0.4255, 0.269, 0.3751]], "relaxed_in": "r²SCAN", "starting_structure": "a calculated one from the Materials Project"}, "ground_state": {"method": "r²SCAN", "program": "dft", "energy_above_hull_meV_per_atom": 56, "magnetic_order": "none"}, "notes_on_the_results": {"notes": ["By Löwdin's projections, O11's p orbital along the axis of Vzz holds 1.72 electrons, and the two across it 1.63 each on average; O2's p orbital along the axis of Vzz holds 1.74 electrons, and the two across it 1.61 each on average; O8's p orbital along the axis of Vzz holds 1.71 electrons, and the two across it 1.62 each on average. These counts move charge from anions to cations, so they compare only between sites with like neighbours, and to about 0.03 electron. In our tests an imbalance of under 0.2 electron followed the gradient poorly.", "Where the asymmetry is near 1, Vzz's sign and axis say little.", "The remaining notes are on the crystal's structure and ground state.", "The crystal lies 56 meV per atom above another structure of this formula, one built by analogy with a form of Nb₂O₅, in space group C2/c.", "Another structure of this formula, one from the Materials Project in space group C2/m, lies 42 meV per atom below the crystal."]}, "run_times": {"this_property": ["r²SCAN single point with electric field gradients (21 atoms, 144 k-points): 11 s on 16 vCPUs (AMD EPYC).", "r²SCAN single point (21 atoms, 144 k-points): 14 s on 16 vCPUs (AMD EPYC).", "Together these used 6.7 vCPU-minutes."]}}